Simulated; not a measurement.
{"material": "amorphous SiO₂/largely crystalline HfO₂ with an oxide layer of 50% Ge and 50% Mo", "family": "dipole layers between amorphous silica and largely crystalline hafnia", "design": {"dopant": "Mo", "codopant": "Ge", "share": 50}, "added_cations_1e14_per_cm2": {"Ge": 3.63, "Mo": 3.63}, "method": "Learned potentials made this structure. NEP89 quenched the two films, and PET-MAD relaxed them, and then, with every mass set to 25 u, melted the middle of the stack at 5000 K, held it at 3200 K for 4.5 ps, cooled it to 1400 K in 9 ps and then to 100 K, and relaxed it. r²SCAN at 500 eV (PAW, Γ point, dipole correction) then relaxed it for up to 12 steps, towards 0.12 eV/Å. Atoms tagged 0 stayed where the potentials put them, and those tagged 2 moved as one body. The undoped stacks' and crystalline oxides' values were calculated beforehand in the DFT code, with the same PAW files. A threshold shift is the vacuum step of a blank, which is the same stack with a layer of HfO₂, less this stack's.", "check_against_measurements": "This method missed its check: for six elements, differences between mean shifts were 0.32 V off, where 0.25 was allowed and predicting no change gives 0.44. That supports a large change's direction, and not its size. The other quantities are unchecked. No measured shift was compared for Ge. No measured shift was compared for Mo.", "limits": "There is no silicon channel, gate metal or fixed charge, and the layer was put at the interface by hand. The potentials have no explicit long-range electrostatics. PET-MAD's energies favour large dipoles more than r²SCAN's do, so it probably exaggerates differences between layers. The slab's free faces can set its gap. The melt's height is fixed by an assumed volume for each oxide, which the added thickness mostly repeats.", "note": "This is one small glass. Its step scatters from glass to glass by 0.6 to 1.2 V, depending on the layer, so only the mean of many is a prediction. A state's shares are as the DFT code divides it among the atoms, and another division would give other shares.", "zero_of_the_shifts": "The blank only adds HfO₂ to HfO₂, which should shift nothing, yet its vacuum step lies 0.26 ± 0.05 V from that of the stack with no layer, for an unknown cause. So the zero of these shifts is unsure by about that much, and those from the blank were mostly more negative than the measured ones.", "threshold_shift_of_all_cells_V": {"mean": -0.362, "standard_error": 0.067, "cells": 127, "mean_from_the_stack_with_no_layer": -0.097}, "r2SCAN": {"vacuum_step_hafnia_less_silica_eV": -1.49, "slab_gap_eV": 2.588, "highest_filled_state_shares": {"O": 0.95, "Si": 0.0, "Hf": 0.03, "Mo": 0.01, "Ge": 0.01}, "lowest_empty_state_shares": {"O": 0.41, "Si": 0.0, "Hf": 0.03, "Mo": 0.56, "Ge": 0.01}, "threshold_shift_V": -0.212, "largest_force_left_eV_per_angstrom": 0.19, "dopants": {"Ge": {"effective_coordination_number": 3.93, "oxygen_bond_angstrom": 1.747, "share_of_its_oxygens_on_Si": 0.4, "share_of_its_oxygens_on_Hf": 0.47}, "Mo": {"effective_coordination_number": 3.87, "oxygen_bond_angstrom": 1.773, "share_of_its_oxygens_on_Si": 0.19, "share_of_its_oxygens_on_Hf": 0.5}}, "Si_O_Si_bridges": 42, "oxygens_on_one_Si": 12, "O_O_bonds": 0}, "structure_from_the_learned_potentials": {"cell_angstrom": [10.5, 10.5, 30.0], "elements": "O O O O O Si Si Si Si O Si Si O O O O O O O O Si Si O O Si Si O O O O Si O O Si Si O O Si O O Si Si Si Si O Si O O O O O O Si Si O O O Si O O O O O Si O O O O O Si O O Hf O Hf Hf Hf Hf O O O O O O O O O O O Hf O O O O O O O O O O O O O O Hf Hf Hf O O O O O Hf Hf Hf O O O O O Hf Hf Hf Hf Hf Hf O Hf O Hf Hf O O O O O Hf Hf O O Hf O O O Mo Mo O Ge O O O O Mo O O O O O O O O O O Ge Ge O O Mo O Ge O O", "tags": "0110100111100100111001010110001111000011111110111000011100000000001110012211112111212112212221211212122112122121212112121221222211221111212221121111111111111111111111111111", "positions_angstrom": [[1.5, 6.109, 8.621], [7.996, 1.329, 12.131], [0.339, 6.521, 17.178], [9.453, 1.032, 5.294], [8.78, 6.83, 11.829], [4.208, 8.184, 6.299], [9.647, 2.476, 6.089], [10.255, 3.052, 13.063], [9.545, 8.182, 11.391], [8.873, 10.379, 19.999], [6.627, 4.481, 9.323], [3.072, 6.487, 8.488], [7.533, 4.379, 7.991], [6.693, 0.572, 10.123], [8.498, 3.562, 5.676], [2.8, 2.696, 7.613], [2.067, 1.402, 9.845], [9.944, 8.613, 15.11], [5.589, 4.153, 15.497], [9.347, 2.106, 7.652], [7.524, 4.675, 6.404], [1.24, 7.15, 12.891], [7.769, 8.031, 7.733], [2.721, 2.929, 11.851], [6.704, 9.218, 7.763], [0.064, 6.799, 8.952], [9.64, 4.197, 12.065], [3.265, 4.152, 5.529], [8.193, 6.123, 6.02], [9.105, 8.671, 5.493], [1.489, 2.442, 10.94], [9.107, 5.356, 15.326], [9.228, 0.68, 9.797], [7.889, 1.518, 13.712], [9.963, 10.041, 5.806], [0.976, 9.902, 5.286], [5.645, 8.907, 6.578], [2.952, 1.328, 8.478], [4.904, 1.724, 11.384], [0.951, 3.774, 10.229], [5.456, 1.56, 9.867], [0.079, 4.923, 10.97], [8.082, 0.341, 10.889], [5.268, 2.671, 15.054], [6.031, 5.958, 9.034], [2.338, 2.895, 6.057], [4.912, 5.848, 17.627], [3.69, 6.885, 9.949], [7.213, 4.608, 10.841], [3.351, 7.867, 7.653], [0.69, 3.065, 5.925], [9.98, 10.101, 7.428], [4.397, 5.188, 6.167], [3.79, 1.956, 12.514], [5.863, 8.821, 9.148], [6.923, 5.526, 13.539], [5.934, 4.643, 5.964], [2.359, 10.478, 5.901], [3.961, 5.355, 7.736], [3.424, 9.337, 5.479], [2.252, 0.192, 7.534], [2.692, 1.472, 5.307], [4.458, 0.77, 8.742], [8.807, 7.499, 6.626], [10.143, 7.243, 7.489], [4.354, 6.725, 5.552], [10.327, 8.066, 9.955], [5.788, 3.059, 9.318], [8.436, 9.354, 11.4], [9.003, 0.622, 8.209], [7.481, 0.161, 7.78], [1.054, 5.974, 11.789], [4.014, 4.901, 24.285], [5.164, 3.15, 24.71], [2.932, 8.502, 20.59], [7.453, 1.31, 20.4], [0.563, 4.953, 15.524], [7.175, 5.364, 15.457], [10.414, 3.16, 24.714], [7.072, 6.599, 21.042], [1.597, 6.648, 21.052], [9.067, 2.559, 14.043], [2.722, 3.157, 24.66], [2.295, 5.498, 18.753], [5.484, 4.901, 22.896], [7.8, 3.593, 16.761], [9.59, 7.957, 19.754], [5.483, 8.403, 22.893], [10.41, 10.158, 24.709], [5.639, 5.922, 19.448], [7.969, 10.157, 24.659], [8.011, 8.407, 22.702], [5.485, 1.404, 22.891], [0.025, 3.65, 17.14], [2.719, 10.154, 24.656], [1.357, 10.048, 21.057], [2.495, 4.724, 16.117], [2.763, 1.409, 22.701], [6.95, 3.132, 21.121], [2.761, 8.408, 22.696], [6.502, 2.058, 14.197], [5.161, 10.153, 24.706], [5.159, 6.651, 24.708], [1.953, 3.186, 20.996], [0.495, 6.553, 19.237], [1.349, 10.159, 23.183], [1.183, 8.076, 16.31], [8.012, 4.905, 22.704], [10.41, 6.656, 24.71], [4.666, 4.37, 20.123], [7.967, 6.66, 24.659], [6.652, 10.069, 21.097], [6.603, 3.153, 23.184], [8.242, 4.653, 20.557], [1.353, 3.16, 23.185], [3.65, 1.806, 18.731], [7.404, 5.161, 18.907], [8.014, 1.409, 22.703], [4.174, 6.961, 20.418], [7.971, 3.157, 24.661], [2.542, 1.298, 20.326], [4.012, 8.402, 24.282], [9.262, 8.406, 24.287], [7.858, 8.5, 20.581], [6.599, 6.653, 23.184], [9.265, 4.906, 24.288], [2.718, 6.658, 24.652], [4.017, 1.403, 24.285], [4.921, 1.666, 16.254], [2.893, 4.926, 20.624], [6.6, 10.154, 23.184], [0.234, 8.408, 22.897], [8.806, 2.743, 19.446], [9.133, 1.167, 17.009], [3.003, 7.441, 16.671], [3.83, 10.179, 20.309], [9.266, 1.408, 24.288], [0.205, 9.928, 19.285], [0.235, 1.412, 22.897], [2.763, 4.903, 22.699], [1.348, 6.657, 23.181], [6.617, 8.025, 18.888], [4.959, 9.15, 14.172], [0.233, 4.907, 22.895], [3.366, 9.341, 13.669], [6.386, 8.636, 17.196], [4.982, 9.783, 17.351], [5.4, 7.32, 9.913], [1.131, 6.727, 14.464], [4.09, 2.57, 13.946], [0.998, 1.177, 19.103], [0.228, 8.369, 12.494], [9.645, 10.27, 15.599], [2.761, 7.844, 12.768], [0.837, 3.714, 14.028], [3.187, 0.415, 12.755], [0.163, 9.623, 17.228], [9.789, 5.597, 9.72], [10.065, 5.071, 20.07], [8.174, 0.125, 14.501], [6.524, 7.282, 16.046], [6.024, 7.211, 11.531], [2.351, 9.444, 15.07], [4.941, 1.09, 17.883], [7.245, 5.997, 11.934], [0.359, 0.661, 14.868], [1.64, 8.387, 18.977], [9.072, 2.813, 17.628], [0.378, 1.92, 12.028], [3.23, 5.796, 17.218], [6.457, 1.255, 18.711], [7.79, 9.534, 16.907]]}, "structure_after_r2SCAN": {"cell_angstrom": [10.5, 10.5, 30.0], "elements": "O O O O O Si Si Si Si O Si Si O O O O O O O O Si Si O O Si Si O O O O Si O O Si Si O O Si O O Si Si Si Si O Si O O O O O O Si Si O O O Si O O O O O Si O O O O O Si O O Hf O Hf Hf Hf Hf O O O O O O O O O O O Hf O O O O O O O O O O O O O O Hf Hf Hf O O O O O Hf Hf Hf O O O O O Hf Hf Hf Hf Hf Hf O Hf O Hf Hf O O O O O Hf Hf O O Hf O O O Mo Mo O Ge O O O O Mo O O O O O O O O O O Ge Ge O O Mo O Ge O O", "tags": "0110100111100100111001010110001111000011111110111000011100000000001110012211112111212112212221211212122112122121212112121221222211221111212221121111111111111111111111111111", "positions_angstrom": [[1.5, 6.109, 8.621], [8.015, 1.133, 12.231], [0.751, 6.378, 17.231], [9.453, 1.032, 5.294], [8.829, 6.763, 11.767], [4.208, 8.184, 6.299], [9.647, 2.476, 6.089], [10.243, 3.027, 13.073], [9.605, 8.12, 11.404], [9.436, 10.026, 20.063], [6.63, 4.466, 9.33], [3.072, 6.487, 8.488], [7.533, 4.379, 7.991], [6.724, 0.567, 10.136], [8.498, 3.562, 5.676], [2.8, 2.696, 7.613], [2.112, 1.412, 9.872], [10.66, 8.625, 15.194], [5.795, 3.881, 15.06], [9.347, 2.106, 7.652], [7.524, 4.675, 6.404], [1.291, 7.049, 12.932], [7.769, 8.031, 7.733], [2.738, 2.801, 12.016], [6.704, 9.218, 7.763], [0.069, 6.773, 8.949], [9.636, 4.156, 12.058], [3.265, 4.152, 5.529], [8.193, 6.123, 6.02], [9.105, 8.671, 5.493], [1.53, 2.405, 11.013], [9.204, 5.273, 15.443], [9.23, 0.673, 9.799], [8.098, 1.238, 13.824], [9.963, 10.041, 5.806], [0.976, 9.902, 5.286], [5.645, 8.907, 6.578], [2.952, 1.328, 8.478], [4.885, 1.626, 11.369], [1.034, 3.753, 10.302], [5.468, 1.527, 9.866], [0.092, 4.887, 10.977], [8.106, 0.274, 10.899], [5.471, 2.338, 15.051], [6.038, 5.943, 9.028], [2.338, 2.895, 6.057], [5.38, 5.282, 17.502], [3.702, 6.878, 9.945], [7.211, 4.592, 10.849], [3.351, 7.867, 7.653], [0.69, 3.065, 5.925], [9.98, 10.101, 7.428], [4.397, 5.188, 6.167], [3.793, 1.724, 12.532], [5.867, 8.814, 9.15], [7.08, 5.639, 13.576], [5.934, 4.643, 5.964], [2.359, 10.478, 5.901], [3.961, 5.355, 7.736], [3.424, 9.337, 5.479], [2.252, 0.192, 7.534], [2.692, 1.472, 5.307], [4.458, 0.77, 8.742], [8.807, 7.499, 6.626], [10.143, 7.243, 7.489], [4.354, 6.725, 5.552], [10.395, 8.022, 9.975], [5.798, 3.037, 9.34], [8.484, 9.274, 11.346], [9.003, 0.622, 8.209], [7.481, 0.161, 7.78], [1.072, 5.912, 11.802], [4.616, 4.481, 24.333], [5.766, 2.73, 24.758], [3.486, 8.09, 20.607], [8.04, 0.957, 20.455], [0.689, 4.884, 15.586], [7.265, 5.177, 15.446], [11.016, 2.74, 24.762], [7.633, 6.165, 21.009], [2.188, 6.254, 21.072], [9.063, 2.504, 14.048], [3.324, 2.738, 24.708], [2.804, 5.104, 18.762], [6.086, 4.482, 22.944], [7.796, 3.336, 16.649], [10.167, 7.624, 19.833], [6.085, 7.983, 22.941], [11.012, 9.739, 24.756], [6.176, 5.521, 19.331], [8.57, 9.738, 24.707], [8.612, 7.987, 22.75], [6.087, 0.985, 22.939], [-0.055, 3.65, 17.233], [3.321, 9.735, 24.704], [1.945, 9.621, 21.135], [2.647, 4.448, 16.116], [3.365, 0.99, 22.749], [7.469, 2.737, 21.197], [3.363, 7.989, 22.744], [6.689, 1.426, 14.505], [5.763, 9.734, 24.754], [5.761, 6.232, 24.756], [2.533, 2.8, 21.078], [1.02, 6.202, 19.268], [1.951, 9.74, 23.231], [1.726, 7.944, 16.491], [8.614, 4.486, 22.752], [11.012, 6.236, 24.758], [5.249, 4.053, 20.169], [8.569, 6.24, 24.707], [7.231, 9.69, 21.122], [7.204, 2.734, 23.232], [8.782, 4.254, 20.621], [1.954, 2.74, 23.233], [4.449, 1.567, 19.115], [7.944, 4.598, 18.878], [8.616, 0.989, 22.751], [4.761, 6.617, 20.275], [8.573, 2.737, 24.708], [3.188, 0.894, 20.481], [4.614, 7.983, 24.33], [9.864, 7.987, 24.335], [8.418, 8.106, 20.62], [7.2, 6.234, 23.232], [9.867, 4.486, 24.336], [3.32, 6.239, 24.7], [4.619, 0.984, 24.332], [5.077, 1.747, 16.497], [3.434, 4.517, 20.636], [7.202, 9.735, 23.232], [0.835, 7.989, 22.945], [9.335, 2.41, 19.552], [9.497, 1.128, 17.012], [3.487, 7.064, 16.698], [4.422, 9.735, 20.393], [9.868, 0.989, 24.336], [0.781, 9.633, 19.385], [0.837, 0.992, 22.945], [3.365, 4.484, 22.747], [1.949, 6.238, 23.228], [7.182, 7.683, 18.888], [5.199, 9.077, 13.658], [0.835, 4.488, 22.943], [3.53, 9.194, 13.562], [6.942, 8.469, 17.264], [5.627, 9.722, 17.407], [5.413, 7.304, 9.906], [1.329, 6.549, 14.478], [4.264, 2.023, 14.015], [1.721, 0.8, 19.209], [0.253, 8.262, 12.557], [10.216, 10.246, 15.703], [2.807, 7.731, 12.729], [0.821, 3.676, 14.047], [3.096, 0.214, 12.634], [0.701, 9.549, 17.343], [9.821, 5.539, 9.699], [10.581, 4.766, 20.16], [8.768, -0.061, 14.528], [6.765, 7.175, 16.092], [6.044, 7.189, 11.52], [2.892, 9.236, 15.186], [5.556, 0.998, 17.961], [7.277, 5.992, 11.926], [0.873, 0.744, 15.02], [2.172, 8.052, 18.944], [9.057, 2.716, 17.692], [0.367, 1.885, 12.046], [3.639, 5.379, 17.152], [7.162, 1.158, 18.64], [8.416, 9.236, 16.94]]}, "run_times": ["melt and quench of 2 cells with the learned potential PET-MAD, 64 runs (172 atoms): 2,213 to 8,244 s each on 4 vCPUs (AMD EPYC, Intel Xeon).", "r²SCAN relaxation, 128 runs (172 atoms): 115 to 1,035 s each on 16 vCPUs (AMD EPYC, Intel Xeon).", "HSE06 single point, 4 runs (172 atoms): 483 to 725 s each on 16 vCPUs (AMD EPYC, Intel Xeon)."]}